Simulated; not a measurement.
{"formula": "Cs2SrPuO6", "space_group": "Fm-3m", "property": "band gap", "method": {"name": "HSE06, without phonons or spin–orbit coupling, but for the values that name the coupling", "program": "dft", "known_error": "In our three tests on gaps that end in an empty f level, HSE06 without spin–orbit coupling lay 0 to 1.1 eV above the measured optical gap."}, "notes": ["The change that spin–orbit coupling makes to the gap is from HSE06 made self-consistent with it.", "The remaining notes are on the crystal's structure and ground state.", "The ground state's two gaps alone don't show whether spin–orbit coupling has inverted the bands."], "values": {"band_gap_eV": 2.47, "gap_type": "direct", "valence_top_at": "Γ", "conduction_bottom_at": "Γ", "least_direct_gap_eV": 2.47, "band_gap_with_spin_orbit_eV": 1.92, "gap_type_with_spin_orbit": "indirect", "least_direct_gap_with_spin_orbit_eV": 1.96}, "structure": {"cell": {"a": 9.016}, "sites": [["Cs", "8c", 0.25, 0.25, 0.25], ["Sr", "4a", 0, 0, 0], ["Pu", "4b", 0.5, 0.5, 0.5], ["O", "24e", 0.2814, 0, 0]], "relaxed_in": "r²SCAN", "starting_structure": "a calculated one from the Alexandria database"}, "ground_state": {"method": "r²SCAN", "program": "dft", "energy_above_hull_meV_per_atom": 54, "band_gap_eV": 0.68, "band_gap_with_spin_orbit_eV": 0.29, "magnetic_order": "none"}, "run_times": {"this_property": ["HSE06 single point with band energies (10 atoms, 5×5×5 k-mesh, bands at 4 k-points): 70 s on 16 vCPUs (AMD EPYC).", "HSE06+SOC single point with band energies (10 atoms, 5×5×5 k-mesh, bands at 1 k-point): 2.6 min on 16 vCPUs (AMD EPYC).", "Together these used 60 vCPU-minutes."]}}